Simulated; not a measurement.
{"material": "Au(111) on MoB(110) (α-MoB structure)", "family": "metal films on borides", "design": {"metal": "Au(111)", "substrate": "MoB(110)"}, "interface": "Au(111) on MoB(110) (α-MoB structure)", "metal_structure": "fcc", "model": "A clean film on a clean face, at 0 K. It is strained to a common cell with at least six of its atoms to a layer, and never to a smaller one or a multiple of that, even where the two lattices match, so it usually meets the face at many different sites. The work of adhesion is the work to part them, or twice the metal's surface energy if that is less. The contact angle follows from it by the Young–Dupré equation.", "method": "r²SCAN+rVV10 with PAW at 450 eV, in the DFT code. The learned potential PET-MAD searched for the face's reconstruction and the film's placing, and DFT relaxed the lowest that it found, with the ceramic's lower half held and the film's outer layers rigid. There is no dipole correction. Each material's crystal and surface energy, and an insulator's band edges, were calculated once beforehand, and aren't among this design's timed runs.", "check_against_measurements": {"summary": "The work of adhesion was compared with published wetting, mostly read at second hand (Samsonov 1973, Passerone 2006 and 2007, and others). Nearly all is of liquid drops, whose works were divided by 0.78, the median ratio of the liquids' measured tensions to the calculated surface energies. On 18 pairs, changes were 1.21 J/m² off, against 1.36 for predicting none. All 18 were calculated to wet fully, though 13 were measured at over 90°, perhaps on oxidised faces. Each value is then twice the metal's surface energy, whatever the substrate. With one disputed pair, Cu on TiB₂, the method is no better than predicting no change. The height is unchecked. Those pairs are all on TiB₂, ZrB₂ and HfB₂, so the other borides are unchecked, as are films of Sb, Bi and compounds.", "properties": {"work of adhesion": {"bar": "missed, with an error in a change of 1.21 J/m² where at most 0.45 was allowed, and 55% of signs right where 80% were needed", "least_change_taken_as_resolved": "1.3 J/m²"}}}, "known_limit": "The work to part is the strained film's, while the metal's surface energy is the unstrained one. The contact angle, the cap on the work of adhesion and any interface energy therefore mix the two, and may be biased where the strain changes the film's area by over 5%, as it does in this cell. The size of that bias wasn't calculated.", "caution": "Some of these results are doubtful; see the notes after them.", "work_of_adhesion_J_per_m2": 2.45, "work_to_part_J_per_m2": 2.77, "work_to_part_before_sides_relax_J_per_m2": 3.19, "work_to_part_by_PET_MAD_J_per_m2": 2.1, "given_back_as_sides_relax_J_per_m2": {"film": 0.27, "ceramic": 0.16}, "contact_angle_degrees": 0, "metal_surface_energy_J_per_m2": 1.22, "ceramic_surface_energy_mean_of_both_faces_J_per_m2": 3.14, "first_layer_above_highest_ceramic_atom_angstrom": 1.85, "first_layer_to_nearest_ceramic_atom": {"Au–Mo": {"least_angstrom": 2.76, "mean_angstrom": 2.85, "film_atoms": 14, "film_atoms_near_the_least": 14, "near_means_within_angstrom": 0.35}, "Au–B": {"least_angstrom": 2.13, "mean_angstrom": 2.53, "film_atoms": 14, "film_atoms_near_the_least": 8, "near_means_within_angstrom": 0.35}}, "in_the_top_angstrom_of_a_cell_of_the_bare_face": "4 B and 2 Mo", "area_angstrom2": 111.7, "film_principal_strains": [0.069, 0.0257], "angle_as_laid_between_film_shortest_in_plane_bond_and_face_shortest_repeat_degrees": 23.1, "k_mesh": [3, 3, 1], "crystals": ["MoB is indexed in I41/amd, with a = 3.111 Å, c = 16.931 Å, as DFT relaxed it. It started from the Crystallography Open Database's entry 9008953, which PET-MAD relaxed first."], "structure_relaxed_by_PET_MAD": {"cell_angstrom": [[-9.854, 4.259, 0.0], [-6.533, -8.517, 0.0], [0.0, 0.0, 27.598]], "elements": ["Mo", "Mo", "Mo", "Mo", "Mo", "Mo", "B", "B", "B", "B", "B", "B", "Mo", "Mo", "Mo", "Mo", "Mo", "Mo", "B", "B", "B", "B", "B", "B", "Mo", "Mo", "Mo", "Mo", "Mo", "Mo", "B", "B", "B", "B", "B", "B", "Mo", "Mo", "Mo", "Mo", "Mo", "Mo", "B", "B", "B", "B", "B", "B", "Mo", "Mo", "Mo", "Mo", "Mo", "Mo", "B", "B", "B", "B", "B", "B", "Mo", "Mo", "Mo", "Mo", "Mo", "Mo", "B", "B", "B", "B", "B", "B", "Mo", "Mo", "Mo", "Mo", "Mo", "Mo", "B", "B", "B", "B", "B", "B", "Mo", "Mo", "Mo", "Mo", "Mo", "Mo", "B", "B", "B", "B", "B", "B", "Au", "Au", "Au", "Au", "Au", "Au", "Au", "Au", "Au", "Au", "Au", "Au", "Au", "Au", "Au", "Au", "Au", "Au", "Au", "Au", "Au", "Au", "Au", "Au", "Au", "Au", "Au", "Au", "Au", "Au", "Au", "Au", "Au", "Au", "Au", "Au", "Au", "Au", "Au", "Au", "Au", "Au", "Au", "Au", "Au", "Au", "Au", "Au", "Au", "Au", "Au", "Au", "Au", "Au", "Au", "Au"], "positions_angstrom": [[-13.674, -1.283, 5.65], [-12.567, -5.542, 5.65], [-4.927, -1.283, 5.65], [-11.459, -2.976, 5.649], [-3.82, 1.282, 5.649], [-2.713, -2.976, 5.649], [-11.356, -0.66, 5.5], [-10.249, -4.918, 5.5], [-2.609, -0.66, 5.5], [-13.776, -3.6, 5.5], [-6.136, 0.658, 5.5], [-5.03, -3.6, 5.5], [-5.914, -7.217, 6.621], [-8.128, 1.3, 6.621], [-7.021, -2.958, 6.621], [-9.366, -1.301, 6.621], [-8.26, -5.56, 6.621], [-10.473, 2.958, 6.621], [-9.33, -3.583, 6.202], [-1.691, 0.676, 6.202], [-10.437, 0.676, 6.202], [-5.947, -4.935, 6.207], [-14.693, -4.935, 6.207], [-7.054, -0.676, 6.207], [-13.116, -3.427, 7.715], [-5.476, 0.832, 7.715], [-4.369, -3.427, 7.715], [-12.018, -0.833, 7.715], [-10.911, -5.091, 7.715], [-3.271, -0.833, 7.715], [-10.742, -2.796, 7.713], [-9.635, -7.054, 7.713], [-11.849, 1.463, 7.713], [-4.539, -5.722, 7.712], [-6.753, 2.795, 7.712], [-5.646, -1.463, 7.712], [-6.494, -5.098, 8.771], [-8.708, 3.42, 8.771], [-7.601, -0.839, 8.771], [-8.786, -3.42, 8.771], [-7.679, -7.679, 8.771], [-9.893, 0.839, 8.771], [-10.02, -1.468, 8.771], [-8.913, -5.726, 8.771], [-1.274, -1.468, 8.771], [-15.113, -2.791, 8.771], [-7.473, 1.468, 8.771], [-6.366, -2.791, 8.771], [-13.702, -1.293, 9.926], [-12.595, -5.552, 9.919], [-4.959, -1.296, 9.925], [-11.438, -2.967, 9.913], [-3.791, 1.29, 9.92], [-2.686, -2.961, 9.926], [-11.304, -0.663, 9.924], [-10.196, -4.925, 9.922], [-2.548, -0.662, 9.921], [-13.828, -3.595, 9.938], [-6.196, 0.662, 9.926], [-5.086, -3.598, 9.93], [-5.979, -7.227, 10.959], [-8.192, 1.298, 10.966], [-7.082, -2.962, 10.968], [-9.298, -1.287, 10.944], [-8.189, -5.543, 10.946], [-10.408, 2.967, 10.964], [-9.485, -3.595, 10.964], [-1.828, 0.668, 10.978], [-10.583, 0.66, 10.972], [-5.805, -4.924, 10.984], [-14.542, -4.92, 10.983], [-6.925, -0.657, 10.98], [-13.148, -3.417, 12.138], [-5.51, 0.834, 12.093], [-4.426, -3.428, 12.11], [-11.989, -0.848, 12.092], [-10.878, -5.113, 12.087], [-3.211, -0.826, 12.086], [-10.798, -2.813, 12.2], [-9.681, -7.06, 12.226], [-11.891, 1.464, 12.226], [-4.496, -5.717, 12.242], [-6.7, 2.802, 12.237], [-5.637, -1.466, 12.187], [-6.522, -5.099, 13.095], [-8.717, 3.421, 13.085], [-7.675, -0.832, 13.094], [-8.796, -3.428, 13.067], [-7.66, -7.677, 13.101], [-9.833, 0.817, 13.071], [-10.023, -1.498, 13.068], [-8.889, -5.748, 13.083], [-1.212, -1.472, 13.146], [-15.144, -2.773, 13.114], [-7.461, 1.488, 13.154], [-6.438, -2.797, 13.162], [-9.654, -1.356, 15.164], [-12.535, -1.878, 14.856], [-13.536, -4.578, 15.214], [-8.106, 1.145, 15.234], [-14.68, -0.036, 15.233], [-15.692, -2.738, 15.214], [-16.973, -5.522, 15.256], [-12.335, 0.99, 14.442], [-18.299, -1.285, 15.18], [-19.35, -3.949, 15.137], [-14.851, 2.989, 14.374], [-10.844, -4.153, 14.864], [-21.704, -2.604, 14.872], [-17.076, 1.456, 15.264], [-7.848, -0.871, 17.373], [-11.115, -1.181, 17.451], [-12.033, -3.92, 17.46], [-13.158, -6.676, 17.476], [-12.889, 1.178, 17.268], [-14.027, -1.663, 17.434], [-15.251, -4.406, 17.458], [-9.846, 1.384, 17.454], [-15.862, 0.905, 17.594], [-17.05, -1.871, 17.524], [-18.273, -4.657, 17.552], [-18.95, 0.664, 17.339], [-20.072, -2.122, 17.374], [-14.709, 3.607, 17.236], [-6.468, 0.051, 19.731], [-9.513, -0.253, 19.731], [-10.676, -2.991, 19.731], [-11.838, -5.728, 19.731], [-11.395, 2.181, 19.731], [-12.558, -0.557, 19.731], [-13.72, -3.295, 19.731], [-14.883, -6.033, 19.731], [-14.44, 1.876, 19.731], [-15.602, -0.861, 19.731], [-16.765, -3.599, 19.731], [-17.484, 1.572, 19.731], [-18.647, -1.166, 19.731], [-19.81, -3.903, 19.731], [-9.273, -1.977, 22.098], [-12.318, -2.281, 22.098], [-13.481, -5.019, 22.098], [-8.11, 0.761, 22.098], [-14.2, 0.153, 22.098], [-15.363, -2.585, 22.098], [-16.526, -5.323, 22.098], [-11.155, 0.457, 22.098], [-17.245, -0.152, 22.098], [-18.408, -2.889, 22.098], [-13.037, 2.89, 22.098], [-10.436, -4.714, 22.098], [-21.452, -3.193, 22.098], [-16.082, 2.586, 22.098]]}, "structure_relaxed_by_DFT": {"cell_angstrom": [[-9.854, 4.259, 0.0], [-6.533, -8.517, 0.0], [0.0, 0.0, 27.598]], "elements": ["Mo", "Mo", "Mo", "Mo", "Mo", "Mo", "B", "B", "B", "B", "B", "B", "Mo", "Mo", "Mo", "Mo", "Mo", "Mo", "B", "B", "B", "B", "B", "B", "Mo", "Mo", "Mo", "Mo", "Mo", "Mo", "B", "B", "B", "B", "B", "B", "Mo", "Mo", "Mo", "Mo", "Mo", "Mo", "B", "B", "B", "B", "B", "B", "Mo", "Mo", "Mo", "Mo", "Mo", "Mo", "B", "B", "B", "B", "B", "B", "Mo", "Mo", "Mo", "Mo", "Mo", "Mo", "B", "B", "B", "B", "B", "B", "Mo", "Mo", "Mo", "Mo", "Mo", "Mo", "B", "B", "B", "B", "B", "B", "Mo", "Mo", "Mo", "Mo", "Mo", "Mo", "B", "B", "B", "B", "B", "B", "Au", "Au", "Au", "Au", "Au", "Au", "Au", "Au", "Au", "Au", "Au", "Au", "Au", "Au", "Au", "Au", "Au", "Au", "Au", "Au", "Au", "Au", "Au", "Au", "Au", "Au", "Au", "Au", "Au", "Au", "Au", "Au", "Au", "Au", "Au", "Au", "Au", "Au", "Au", "Au", "Au", "Au", "Au", "Au", "Au", "Au", "Au", "Au", "Au", "Au", "Au", "Au", "Au", "Au", "Au", "Au"], "positions_angstrom": [[-13.674, -1.283, 5.65], [-12.567, -5.542, 5.65], [-4.927, -1.283, 5.65], [-11.459, -2.976, 5.649], [-3.82, 1.282, 5.649], [-2.713, -2.976, 5.649], [-11.356, -0.66, 5.5], [-10.249, -4.918, 5.5], [-2.609, -0.66, 5.5], [-13.776, -3.6, 5.5], [-6.136, 0.658, 5.5], [-5.03, -3.6, 5.5], [-5.914, -7.217, 6.621], [-8.128, 1.3, 6.621], [-7.021, -2.958, 6.621], [-9.366, -1.301, 6.621], [-8.26, -5.56, 6.621], [-10.473, 2.958, 6.621], [-9.33, -3.583, 6.202], [-1.691, 0.676, 6.202], [-10.437, 0.676, 6.202], [-5.947, -4.935, 6.207], [-14.693, -4.935, 6.207], [-7.054, -0.676, 6.207], [-13.116, -3.427, 7.715], [-5.476, 0.832, 7.715], [-4.369, -3.427, 7.715], [-12.018, -0.833, 7.715], [-10.911, -5.091, 7.715], [-3.271, -0.833, 7.715], [-10.742, -2.796, 7.713], [-9.635, -7.054, 7.713], [-11.849, 1.463, 7.713], [-4.539, -5.722, 7.712], [-6.753, 2.795, 7.712], [-5.646, -1.463, 7.712], [-6.494, -5.098, 8.771], [-8.708, 3.42, 8.771], [-7.601, -0.839, 8.771], [-8.786, -3.42, 8.771], [-7.679, -7.679, 8.771], [-9.893, 0.839, 8.771], [-10.02, -1.468, 8.771], [-8.913, -5.726, 8.771], [-1.274, -1.468, 8.771], [-15.113, -2.791, 8.771], [-7.473, 1.468, 8.771], [-6.366, -2.791, 8.771], [-13.699, -1.296, 9.911], [-12.592, -5.556, 9.907], [-4.954, -1.3, 9.915], [-11.438, -2.965, 9.901], [-3.796, 1.292, 9.908], [-2.692, -2.964, 9.911], [-11.307, -0.66, 9.906], [-10.198, -4.921, 9.905], [-2.554, -0.659, 9.902], [-13.827, -3.6, 9.914], [-6.191, 0.657, 9.911], [-5.087, -3.602, 9.908], [-5.966, -7.229, 10.94], [-8.184, 1.298, 10.952], [-7.076, -2.966, 10.942], [-9.311, -1.294, 10.933], [-8.205, -5.55, 10.933], [-10.423, 2.965, 10.944], [-9.477, -3.594, 10.948], [-1.833, 0.672, 10.958], [-10.587, 0.664, 10.959], [-5.808, -4.932, 10.958], [-14.55, -4.928, 10.961], [-6.918, -0.664, 10.974], [-13.174, -3.419, 12.083], [-5.532, 0.85, 12.065], [-4.444, -3.438, 12.063], [-11.964, -0.857, 12.06], [-10.856, -5.112, 12.057], [-3.194, -0.827, 12.053], [-10.815, -2.828, 12.224], [-9.696, -7.073, 12.251], [-11.895, 1.456, 12.226], [-4.481, -5.715, 12.259], [-6.688, 2.816, 12.251], [-5.637, -1.462, 12.202], [-6.517, -5.116, 13.057], [-8.728, 3.402, 13.055], [-7.681, -0.83, 13.086], [-8.792, -3.423, 13.044], [-7.642, -7.667, 13.064], [-9.836, 0.822, 13.056], [-10.044, -1.511, 13.07], [-8.916, -5.754, 13.08], [-1.248, -1.474, 13.128], [-15.111, -2.775, 13.112], [-7.427, 1.501, 13.15], [-6.415, -2.799, 13.14], [-9.649, -1.347, 15.162], [-12.498, -1.849, 14.87], [-13.534, -4.476, 15.118], [-8.137, 1.19, 15.206], [-14.687, -0.04, 15.16], [-15.745, -2.754, 15.202], [-17.001, -5.509, 15.215], [-12.312, 0.957, 14.454], [-18.261, -1.213, 15.152], [-19.348, -3.868, 15.073], [-14.85, 3.058, 14.393], [-10.815, -4.155, 14.882], [-21.758, -2.573, 14.881], [-17.061, 1.501, 15.217], [-7.798, -0.848, 17.278], [-11.16, -1.184, 17.368], [-12.055, -3.918, 17.377], [-13.174, -6.648, 17.392], [-12.893, 1.228, 17.184], [-14.04, -1.694, 17.332], [-15.285, -4.476, 17.335], [-9.909, 1.338, 17.348], [-15.847, 0.874, 17.496], [-17.064, -1.876, 17.452], [-18.289, -4.609, 17.456], [-18.951, 0.688, 17.227], [-20.1, -2.105, 17.267], [-14.704, 3.594, 17.161], [-6.468, 0.042, 19.581], [-9.512, -0.262, 19.581], [-10.675, -3.0, 19.581], [-11.838, -5.737, 19.581], [-11.394, 2.172, 19.581], [-12.557, -0.566, 19.581], [-13.72, -3.304, 19.581], [-14.883, -6.041, 19.581], [-14.439, 1.868, 19.581], [-15.602, -0.87, 19.581], [-16.765, -3.608, 19.581], [-17.484, 1.563, 19.581], [-18.647, -1.174, 19.581], [-19.809, -3.912, 19.581], [-9.273, -1.985, 21.949], [-12.317, -2.29, 21.949], [-13.48, -5.027, 21.949], [-8.11, 0.752, 21.949], [-14.199, 0.144, 21.949], [-15.362, -2.594, 21.949], [-16.525, -5.332, 21.949], [-11.155, 0.448, 21.949], [-17.244, -0.16, 21.949], [-18.407, -2.898, 21.949], [-13.037, 2.882, 21.949], [-10.435, -4.723, 21.949], [-21.452, -3.202, 21.949], [-16.081, 2.578, 21.949]]}, "work_of_adhesion_is_capped": "The calculated work to part is larger than the metal's own work of cohesion, so the work of adhesion is the latter. The work to part is the interface's, and a margin of under about 0.1 J/m² doesn't settle which would break first.", "notes_on_the_results": {"warnings": ["The first layer's atoms have moved sideways against one another by 0.8 Å in rms, so that layer has turned or rearranged under the rest of the film, and the results are for that structure. In PET-MAD this placing takes 2.10 J/m² to part, against a median of 2.06 for all 16."]}, "run_times": ["search of a film's placings with PET-MAD (152 atoms): 158 s on 16 vCPUs (AMD EPYC).", "r²SCAN+rVV10 relaxation of a slab, 5 runs (56 to 152 atoms): 67 to 2,094 s each on 16 vCPUs (AMD EPYC)."]}